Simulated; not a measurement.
{"formula": "CuMg2AlSe4", "space_group": "I-42m", "property": "point defect", "of": {"defect": "Al on Mg's site"}, "method": {"name": "HSE06 supercell at one k-point, with the atoms held where r²SCAN left them after a search in PBEsol, and corrected for its size", "program": "VASP 6.6.1, with our DFT code for the band gap and the permittivities, and pydefect 0.10.1 for the correction", "known_error": "This sort of defect wasn't checked systematically, but donors' levels deeper than 0.1 eV were 0.3 eV from measured ones on average, and anion vacancies' 0.5 eV."}, "notes": ["Charges from +1 to −1 were calculated, in a supercell of 48 atoms whose images lie 10.8 Å apart. There, at one mean-value k-point, away from Γ, VASP relaxed eleven defect structures with PBEsol, and then, with r²SCAN, the best at each charge that the defect held. A relaxation stops, often at its first step in the second functional, once it is predicted to gain under 4 meV more in the first or 8 meV in the second, and that gain is counted. One that runs out of steps may have up to 50 meV left. The size correction (after Kumagai and Oba) uses a static permittivity of 7.5 to 7.7 by axis.", "Only the nearest neighbours are listed, so longer bonds may be left out.", "The remaining notes are on the crystal's structure and ground state.", "r²SCAN puts Cu's and Ag's filled d levels too high, so such a compound's gap is typically 0.6 to 1.1 eV too narrow, and can close."], "caution": "Some of these results are doubtful; see the notes after them.", "values": {"host_band_gap_eV": 2.72, "stable_charges": [1, 0], "further_charges_may_be_stable": true, "transition_levels": [{"charges": "+1/0", "above_valence_band_eV": null, "below_conduction_band_eV": null}]}, "structure": {"cell": {"a": 5.767, "c": 11.493}, "sites": [["Cu", "2a", 0, 0, 0], ["Mg", "4d", 0, 0.5, 0.25], ["Al", "2b", 0, 0, 0.5], ["Se", "8i", 0.2457, 0.2457, 0.3844]], "relaxed_in": "r²SCAN", "starting_structure": "a calculated one from the Alexandria database"}, "ground_state": {"method": "r²SCAN", "program": "our DFT code", "energy_above_hull_meV_per_atom": 18, "magnetic_order": "none"}, "notes_on_the_results": {"notes": ["VASP then ran HSE06 on four of the defect's structures and on the perfect cell, with the atoms held. Those are the states that were stable in r²SCAN or might become so, and the hybrid hasn't tested any other charge. The valence-band top is the perfect cell's highest level, moved by r²SCAN's step from its k-point to the true top, and the gap of 2.7 eV is HSE06's by our DFT code.", "As the Fermi level rises through the gap, the defect's charge goes from +1 to 0. (+1/0) isn't settled: at a charge of 0, the search for a trapped electron found only one that has at most a quarter of its orbital on any one atom, and whose depth this method can't give. It isn't known whether the defect can turn negative.", "Counting from the valence-band top, the study from r²SCAN's energies, in the same gap, has (+1/0) not settled.", "At a charge of +1, it has 4 Se at 2.43 Å, where Mg had 4 Se at 2.56 Å.", "These further numbers aren't settled. Another state at a charge of 0 isn't counted, since a carrier has a wide orbital, which in so small a cell gains too much by exchange with itself. If it is counted, then by HSE06's own states, at +1, 0 and −1, (+1/0) lies 0.40 eV inside the conduction band. The energy of an electron in a wide orbital depends on the cell. At its one k-point, the perfect crystal's lowest empty level lies 0.89 eV above the conduction-band bottom, and the electron gains up to 0.11 eV by exchange with itself.", "HSE06 often makes so wide a gap too narrow, by a few tenths of an eV or, in the widest, by over 2 eV, so levels may lie further from one edge or both than is given, and one just inside the true gap may be missed."]}, "run_times": {"this_property": ["Our DFT code, r²SCAN single point (8 atoms, 75 k-points): 10 s on 4 vCPUs (AMD EPYC).", "Our DFT code, HSE06 single point with band energies (8 atoms, 75 k-points, bands at 2 k-points): 40 s on 16 vCPUs (AMD EPYC).", "Our DFT code, r²SCAN single point with band energies (8 atoms, 5×5×5 k-mesh, bands at 4 k-points): 11 s on 4 vCPUs (AMD EPYC).", "Our DFT code, r²SCAN DFPT Γ-point phonons, permittivity and Born charges with their ground state (8 atoms, 75 k-points, further k-points of its own for the field's response): 34 s on 16 vCPUs (AMD EPYC).", "pydefect, finite-size charge corrections, 16 runs: 2 to 3 s each on 4 vCPUs, summing to 41 s.", "Its runs, timed or not, include those on the perfect crystal, and the semilocal search for the defect's structures."]}}